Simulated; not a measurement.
{"formula": "Cs2ZnBiH", "space_group": "P2_1/m", "property": "orbital make-up of the electronic states", "method": {"name": "r²SCAN+rVV10, with Löwdin's projections of the states", "program": "our DFT code", "known_error": "In our tests on 61 crystals, our DFT code and VASP agreed within 0.05 eV on a centre and 1 point on a share nine times in ten, but another choice of orbitals often changes a share by 10 to 60% of itself, and typically moves a centre by 0.1 eV, or by 0.3 for an early metal's d and 0.7 for a metal's p."}, "notes": ["Our DFT code projects the states on free atoms' orbitals, made orthogonal by Löwdin's method, and our own script averages over energy, so counts and shares are approximate.", "A shell's centre is the mean energy of the middle 80% of its filled states, over all its element's atoms, and its marks are the means around their 10% and 90% points. Its count includes its share of the bonds, so a formally empty shell has one too.", "In our tests against measurement (in arXiv:1505.05245 and arXiv:2007.11150), r²SCAN put the d states of Zn and Cd 1.6 to 3.2 eV too high.", "Energies are from the valence-band top, and states are counted down to −12 eV, or −17 for Cs 5p, Zn 3d, Bi 6s and Bi 6p. A shell may have gaps between its marks, so its centre is a mean and needn't be a level. Weight in a distant band can pull a mark far out, and the centre too.", "The shares of the highest filled and the lowest empty state are means over any states that are degenerate with them. Those within 0.3 eV can differ, since a flatter band nearby can outweigh that state.", "The empty d shell of Cs isn't projected on, so the other atoms' shares take in part of that weight.", "These states are calculated without spin–orbit coupling, which would split Bi 6p and Cs 5p.", "The remaining notes are on the crystal's structure and ground state.", "With spin–orbit coupling a gap in r²SCAN+rVV10 is usually too narrow, so it needn't be nearer the real one than the gap without."], "caution": "Some of these results are doubtful; see the notes after them.", "values": {"filled_shells": {"Cs 5p": {"electrons_per_atom": 6.0, "centre_eV": -9.49, "lower_mark_eV": -10.0, "upper_mark_eV": -9.2}, "Zn 3d": {"electrons_per_atom": 10.0, "centre_eV": -6.87, "lower_mark_eV": -7.2, "upper_mark_eV": -6.7}, "Bi 6s": {"electrons_per_atom": 1.8, "centre_eV": -9.79, "lower_mark_eV": -10.4, "upper_mark_eV": -7.4}, "Bi 6p": {"electrons_per_atom": 4.6, "centre_eV": -0.86, "lower_mark_eV": -3.1, "upper_mark_eV": -0.2}, "H 1s": {"electrons_per_atom": 1.6, "centre_eV": -3.67, "lower_mark_eV": -6.6, "upper_mark_eV": -1.0}}, "shares_within_0.3_eV_of_the_valence_band_top_percent": {"Bi 6p": 88, "Zn 3d": 1, "the rest": 11}, "shares_within_0.3_eV_of_the_conduction_band_bottom_percent": {"Bi 6p": 5, "Bi 6s": 3, "H 1s": 1, "the rest": 92}, "shares_of_the_highest_filled_state_percent": {"Bi 6p": 88, "Zn 3d": 2, "the rest": 10}, "shares_of_the_lowest_empty_state_percent": {"Bi 6s": 9, "Bi 6p": 4, "H 1s": 2, "the rest": 85}}, "structure": {"cell": {"a": 7.758, "b": 4.596, "c": 10.718, "beta": 109.03}, "sites": [["Cs", "2e", 0.1978, 0.25, 0.3994], ["Cs", "2e", 0.208, 0.25, 0.9604], ["Zn", "2e", 0.5451, 0.25, 0.7629], ["Bi", "2e", 0.646, 0.25, 0.283], ["H", "2e", 0.7739, 0.25, 0.8207]], "relaxed_in": "r²SCAN+rVV10", "starting_structure": "a calculated one from the Alexandria database"}, "ground_state": {"method": "r²SCAN+rVV10", "program": "our DFT code", "energy_above_hull_meV_per_atom": 29, "magnetic_order": "none"}, "notes_on_the_results": {"notes": ["The highest energy at which Cs 5p holds most of the states is −9.03 eV, and the next band begins 1.85 eV above that.", "The rest of the states lies in shells that aren't named, such as most elements' outer s, or in no orbital, as between the atoms. At the conduction-band bottom it is so large that the named shells are a poor description. Most metals' empty p shells aren't projected on, so their neighbours' counts and shares take in part of that weight.", "The remaining notes are on the crystal's structure and ground state.", "Spin–orbit coupling narrows the gap in r²SCAN+rVV10 little, if at all. In our tests on such compounds of Pb, Bi or Po, that gap was typically 20 to 30% narrower than HSE06's, which may itself be too wide."]}, "run_times": {"this_property": ["Our DFT code, r²SCAN+rVV10 single point with density of states (10 atoms, 72 k-points, 576-point k-mesh for the density of states): 52 s on 16 vCPUs (Intel Xeon)."]}}